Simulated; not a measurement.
{"formula": "Sr2ZnBiSb", "space_group": "P2_1/m", "property": "band gap", "method": {"name": "HSE06, without phonons or spin–orbit coupling, but for the values that name the coupling", "program": "dft", "known_error": "In our tests HSE06 closed several narrow gaps, of up to 0.3 eV, and an optical one of 0.75 eV. A zero can also be false where the real crystal has a lower symmetry."}, "caution": "The crystal's structure or ground state is in some doubt; see the notes after the results.", "values": {"band_gap_eV": 0.0, "band_gap_with_spin_orbit_eV": 0.0}, "structure": {"cell": {"a": 6.971, "b": 4.819, "c": 9.698, "beta": 92.96}, "sites": [["Sr", "2e", 0.1832, 0.25, 0.3571], ["Sr", "2e", 0.2537, 0.25, 0.9024], ["Zn", "2e", 0.5186, 0.25, 0.6394], ["Bi", "2e", 0.7059, 0.25, 0.3826], ["Sb", "2e", 0.7567, 0.25, 0.8666]], "relaxed_in": "r²SCAN+rVV10", "starting_structure": "a calculated one from the Alexandria database"}, "ground_state": {"method": "r²SCAN+rVV10", "program": "dft", "energy_above_hull_meV_per_atom": 24, "band_gap_eV": 0.0, "band_gap_with_spin_orbit_eV": 0.0, "magnetic_order": "none"}, "notes_on_the_results": {"notes": ["The bands touch, cross or nearly do, so any gap is under 0.05 eV.", "The band edges aren't followed once the gap has closed, so how far the bands overlap or have crossed is unknown.", "When HSE06 is made self-consistent with spin–orbit coupling, any gap is still under 0.05 eV.", "The remaining notes are on the crystal's structure and ground state.", "The ground state's bands, in r²SCAN+rVV10, touch or overlap only slightly, and that functional can close a real gap.", "Spin–orbit coupling takes the ground state's density of states at the Fermi level from 0.04 to 0.07 per eV per atom."]}, "run_times": {"this_property": ["HSE06 single point with band energies (10 atoms, 64 k-points, bands at 1 k-point): 31 s on 32 vCPUs (Intel Xeon).", "HSE06+SOC single point (10 atoms, 64 k-points): 5.9 min on 32 vCPUs (Intel Xeon).", "Together these used 3.4 vCPU-hours."]}}